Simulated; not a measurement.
{"formula": "Rb2CaPaS4", "space_group": "P2/m", "property": "orbital make-up of the electronic states", "method": {"name": "r²SCAN+rVV10, with Löwdin's projections of the states", "program": "our DFT code", "known_error": "In our tests on 61 crystals, our DFT code and VASP agreed within 0.05 eV on a centre and 1 point on a share nine times in ten, but another choice of orbitals often changes a share by 10 to 60% of itself, and typically moves a centre by 0.1 eV, or by 0.3 for an early metal's d and 0.7 for a metal's p."}, "notes": ["Our DFT code projects the states on free atoms' orbitals, made orthogonal by Löwdin's method, and our own script averages over energy, so counts and shares are approximate.", "A shell's centre is the mean energy of the middle 80% of its filled states, over all its element's atoms, and its marks are the means around their 10% and 90% points. Its count includes its share of the bonds, so a formally empty shell has one too.", "Energies are from the valence-band top, and states are counted down to −12 eV, or −17 for Rb 4p, Pa 6d and S 3p. A shell may have gaps between its marks, so its centre is a mean and needn't be a level. Weight in a distant band can pull a mark far out, and the centre too.", "In reality the 5f states of Pa are much changed by spin–orbit coupling and by correlation, which are left out, so their figures are only a rough guide.", "The shares of the highest filled and the lowest empty state are means over any states that are degenerate with them. Those within 0.3 eV can differ, since a flatter band nearby can outweigh that state.", "The rest of the states lies in shells that aren't named, such as most elements' outer s, or in no orbital, as between the atoms. Most metals' empty p shells aren't projected on, so their neighbours' counts and shares take in part of that weight.", "The empty d shell of Ca is projected on for the shares, and not for the counts.", "The d shells of Ca and Pa are wide enough to take in part of the neighbours' states, so their weight in the filled states can be too high.", "These states are calculated without spin–orbit coupling, which would split Rb 4p.", "The remaining notes are on the crystal's structure and ground state.", "Few compounds of Pa have been made, so a missing competing phase is likelier than usual.", "A partly filled 5f shell has several states in r²SCAN, and a calculation can end in one that is up to 0.1 eV per atom above the lowest, with another gap and another ranking of the magnetic orders.", "r²SCAN puts the filled 5f levels of protactinium too high and the empty ones too low, so the real gap may be much wider than r²SCAN's.", "With spin–orbit coupling a gap in r²SCAN+rVV10 is usually too narrow, so it needn't be nearer the real one than the gap without.", "r²SCAN+rVV10 can choose the wrong magnetic order, or give one to a crystal that really has none."], "caution": "The crystal's structure or ground state is in some doubt; see the notes after the results.", "values": {"filled_shells": {"Rb 4p": {"electrons_per_atom": 6.0, "centre_eV": -12.05, "lower_mark_eV": -12.8, "upper_mark_eV": -11.6}, "Pa 6d": {"electrons_per_atom": 2.4, "centre_eV": null, "lower_mark_eV": null, "upper_mark_eV": -3.2}, "Pa 5f": {"electrons_per_atom": 1.8, "centre_eV": -1.21, "lower_mark_eV": -3.3, "upper_mark_eV": 0.0}, "S 3p": {"electrons_per_atom": 4.9, "centre_eV": -3.23, "lower_mark_eV": -4.4, "upper_mark_eV": -2.4}}, "shares_within_0.3_eV_of_the_valence_band_top_percent": {"Pa 5f": 98, "S 3p": 1, "the rest": 1}, "shares_within_0.3_eV_of_the_conduction_band_bottom_percent": {"Pa 5f": 66, "Pa 6d": 20, "S 3p": 4, "Ca 3d": 2, "the rest": 8}, "shares_of_the_highest_filled_state_percent": {"Pa 5f": 98, "S 3p": 1}, "shares_of_the_lowest_empty_state_percent": {"Pa 6d": 60, "Ca 3d": 8, "S 3p": 6, "the rest": 26}}, "structure": {"cell": {"a": 7.124, "b": 4.167, "c": 7.953, "beta": 107.51}, "sites": [["Rb", "1a", 0, 0, 0], ["Rb", "1e", 0.5, 0.5, 0], ["Ca", "1f", 0, 0.5, 0.5], ["Pa", "1g", 0.5, 0, 0.5], ["S", "2m", 0.2456, 0, 0.6945], ["S", "2n", 0.2777, 0.5, 0.304]], "relaxed_in": "r²SCAN+rVV10", "starting_structure": "a calculated one from the Alexandria database"}, "ground_state": {"method": "r²SCAN+rVV10", "program": "our DFT code", "energy_above_hull_meV_per_atom": 0, "magnetic_order": "antiferromagnetic"}, "notes_on_the_results": {"notes": ["Part of Pa 6d lies far down, among the s bands, which pull its lower mark down to −13.3 eV, and can pull its centre too, which comes out at −5.43 eV, so neither is given as a value.", "The highest energy at which Rb 4p holds most of the states is −11.31 eV, and the next band begins 6.35 eV above that.", "The remaining notes are on the crystal's structure and ground state.", "The ground state's moments on protactinium are the spins alone, without the orbital moments that spin–orbit coupling brings. The real moments on protactinium, and their order, may be quite different, or they may vanish."]}, "run_times": {"this_property": ["Our DFT code, r²SCAN+rVV10 single point with density of states, 2 runs (16 atoms, 80 k-points, 448-point k-mesh for the density of states, spin-polarised): 1.9 to 2.2 min each on 16 vCPUs (Intel Xeon).", "Of these, the runs added for the analysis of the shells (methods run: r²SCAN+rVV10) used 35 vCPU-minutes.", "Of these, the runs added for the analysis of the band edges (methods run: r²SCAN+rVV10) used 30 vCPU-minutes.", "A calculation may also rest on runs that weren't added for it."]}}